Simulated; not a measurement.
{"formula": "HfSn2F8", "space_group": "C2/m", "property": "relaxed structure and formation energy", "method": {"name": "r²SCAN+rVV10", "program": "dft", "known_error": "On layered crystals in our tests, it missed measured formation enthalpies by 0.08 eV per atom and volumes by 1.9% on average; but in 131 F-rich crystals, r²SCAN+rVV10, mostly without a U, made every volume smaller than the measured one, by 6% on average. Its competing phases and elements may have used any of our builds. Put on one zero, their energies agreed within 0.13 meV per atom in nine of ten, but about one magnetic run in fifty ended in another state."}, "notes": ["The values with spin–orbit coupling rest on a further run, with no atom moved. All the others leave it out.", "The hull is built from a list of measured and predicted phases of these elements, in the same method. Most of those were relaxed by a learned potential and then loosely by DFT, which in a few left the potential's cell as it was.", "In our tests the cohesive energies of 22 transition metals missed by 0.4 eV per atom on average, and a compound carries its elements' errors in proportion.", "A label such as F1 counts that element's sites, in the structure's order.", "The formation energy is relative to hcp Hf, grey Sn and F₂ molecules.", "Our list of phases has no other structure of this formula, so none was compared.", "The gap of a halide in r²SCAN+rVV10 is typically 25 to 35% too narrow, by our tests."], "caution": "Some of these results are doubtful; see the notes after them.", "values": {"formation_energy_eV_per_atom": -3.162, "energy_above_hull_meV_per_atom": 45, "cohesive_energy_eV_per_atom": 5.05, "band_gap_eV": 4.35, "gap_is_direct": false, "least_direct_gap_eV": 4.64, "density_g_per_cm3": 5.15, "volume_Å3_per_atom": 16.64, "magnetic_order": "none", "formation_energy_with_spin_orbit_eV_per_atom": -3.154, "band_gap_with_spin_orbit_eV": 4.31, "least_direct_gap_with_spin_orbit_eV": 4.6, "dimensions_of_bonding": 2, "is_polar": false, "nearest_neighbours_Å": {"Hf–F": 2.0, "Sn–F": 2.09}, "neighbours": {"Hf": "6 F (4 at 2.00 and 2 at 2.01 Å) [HfF₆ octahedron]", "Sn": "5 F at 2.09 to 2.34 Å", "F1": "1 Hf at 2.01 Å and 1 Sn at 2.33 Å (Hf–F–Sn 147°)", "F2": "2 Sn at 2.09 and 2.28 Å (111° apart)", "F3": "1 Hf at 2.00 Å and 1 Sn at 2.34 Å (Hf–F–Sn 144°)"}, "shortest_distances_of_other_pairs_Å": {"Sn–Sn": 3.59}, "lowest_mixture_of_other_formulas": [{"formula": "HfSnF6", "space_group": "P2/c", "share_of_atoms": 0.727, "formation_energy_eV_per_atom": -3.493, "structure_is_by_analogy": true}, {"formula": "SnF2", "space_group": "Pbcn", "share_of_atoms": 0.273, "formation_energy_eV_per_atom": -2.446, "structure_is_from": "our own calculations"}], "energy_above_that_mixture_meV_per_atom": 45}, "structure": {"cell": {"a": 9.391, "b": 7.44, "c": 5.437, "beta": 105.53}, "sites": [["Hf", "2a", 0, 0, 0], ["Sn", "4i", 0.3624, 0, 0.6987], ["F", "4i", 0.1253, 0, 0.7538], ["F", "4i", 0.3922, 0, 0.0929], ["F", "8j", 0.126, 0.1922, 0.2092]], "relaxed_in": "r²SCAN+rVV10", "before_relaxation": {"source": "a calculated one from the Alexandria database", "space_group": "C2/m", "cell": {"a": 10.323, "b": 7.666, "c": 5.296, "beta": 108.12}, "sites": [["Hf", "2a", 0, 0, 0], ["Sn", "4i", 0.3507, 0, 0.7062], ["F", "4i", 0.1312, 0, 0.7895], ["F", "4i", 0.4135, 0, 0.1356], ["F", "8j", 0.1134, 0.1875, 0.2346]]}}, "notes_on_the_results": {"notes": ["DFT reaches this structure both by itself and after a learned potential has taken the relaxation's first steps. Its relaxation looked for no distortion of lower symmetry, except any that an order of spins or orbitals brings. A separate calculation of its harmonic phonons, in the same method, gave an imaginary mode. That may mean that the crystal would distort at 0 K. These values are for the structure as given.", "Through its 6 F, Hf shares corners with 6 Sn. Through its 5 F, Sn shares an edge with 1 Sn, and corners with 3 Hf.", "The strongest bonds, judged by their lengths, form layers, and the shortest contact between those is F–F at 3.11 Å.", "The SnF₂ in the mixture lies 5 meV per atom below a measured form, which is in space group C2/c (COD 1523455).", "No moments survive from a start with parallel spins.", "The band gap is indirect, from Γ to the zone-boundary point k = (0.5, 0.5, −0.5). The least direct gap lies at the zone-boundary point k = (0.5, 0.5, −0.5). Here k is in the reciprocal axes of the conventional cell."]}, "run_times": {"relaxation_and_ground_state": ["The learned potential PET-MAD, first guess at the structure, which DFT may not use (11 atoms): 16 s on 4 vCPUs (Intel Xeon).", "r²SCAN+rVV10 single point, 3 runs (11 atoms): from 6 s (30 k-points) to 23 s (48 k-points, spin-polarised) on 4 vCPUs, summing to 37 s.", "r²SCAN+rVV10 relaxation, 2 runs (11 atoms): 6 s (243 k-points, 2 steps) and 7 s (48 k-points, 9 steps) on 16 vCPUs (AMD EPYC).", "r²SCAN+rVV10 relaxation, 2 runs (11 atoms): 7 s (30 k-points, 3 steps) and 15 s (32 k-points, 7 steps) on 4 vCPUs (Intel Xeon).", "r²SCAN+rVV10 single point with band energies, 3 runs (11 atoms, 48 k-points): from 7 s (bands at 43 k-points) to 17 s (bands at 15 k-points) on 4 vCPUs, summing to 41 s.", "r²SCAN+rVV10+SOC single point with band energies (11 atoms, 30 k-points, bands at 12 k-points): 15 s on 4 vCPUs (Intel Xeon 6975P-C).", "Together these used 12 vCPU-minutes."]}}